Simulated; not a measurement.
{"material": "amorphous SiO₂/largely crystalline HfO₂ with an oxide layer of 75% Zr and 25% B", "family": "dipole layers between amorphous silica and largely crystalline hafnia", "design": {"dopant": "B", "codopant": "Zr", "share": 75}, "added_cations_1e14_per_cm2": {"B": 1.81, "Zr": 5.44}, "method": "Learned potentials made this structure. NEP89 quenched the two films, and PET-MAD relaxed them, and then, with every mass set to 25 u, melted the middle of the stack at 5000 K, held it at 3200 K for 4.5 ps, cooled it to 1400 K in 9 ps and then to 100 K, and relaxed it. r²SCAN at 500 eV (PAW, Γ point, dipole correction) then relaxed it for up to 12 steps, towards 0.12 eV/Å. Atoms tagged 0 stayed where the potentials put them, and those tagged 2 moved as one body. The undoped stacks' and crystalline oxides' values were calculated beforehand in the DFT code, with the same PAW files. A threshold shift is the vacuum step of a blank, which is the same stack with a layer of HfO₂, less this stack's.", "check_against_measurements": "This method missed its check: for six elements, differences between mean shifts were 0.32 V off, where 0.25 was allowed and predicting no change gives 0.44. That supports a large change's direction, and not its size. The other quantities are unchecked. No measured shift was compared for B. No measured shift was compared for Zr.", "limits": "There is no silicon channel, gate metal or fixed charge, and the layer was put at the interface by hand. The potentials have no explicit long-range electrostatics. PET-MAD's energies favour large dipoles more than r²SCAN's do, so it probably exaggerates differences between layers. The slab's free faces can set its gap. The melt's height is fixed by an assumed volume for each oxide, which the added thickness mostly repeats.", "note": "This is one small glass. Its step scatters from glass to glass by 0.6 to 1.2 V, depending on the layer, so only the mean of many is a prediction. A state's shares are as the DFT code divides it among the atoms, and another division would give other shares.", "zero_of_the_shifts": "The blank only adds HfO₂ to HfO₂, which should shift nothing, yet its vacuum step lies 0.26 ± 0.05 V from that of the stack with no layer, for an unknown cause. So the zero of these shifts is unsure by about that much, and those from the blank were mostly more negative than the measured ones. This layer's mean shift is negative from the blank and positive from the stack with no layer, so the calculation doesn't show which way it moves a threshold.", "threshold_shift_of_all_cells_V": {"mean": -0.106, "standard_error": 0.074, "cells": 128, "mean_from_the_stack_with_no_layer": 0.158}, "r2SCAN": {"vacuum_step_hafnia_less_silica_eV": -1.09, "slab_gap_eV": 3.985, "highest_filled_state_shares": {"O": 0.95, "Si": 0.0, "Hf": 0.04, "Zr": 0.0, "B": 0.0}, "lowest_empty_state_shares": {"O": 0.35, "Si": 0.01, "Hf": 0.07, "Zr": 0.56, "B": 0.01}, "threshold_shift_V": 0.356, "largest_force_left_eV_per_angstrom": 0.118, "dopants": {"B": {"effective_coordination_number": 2.94, "oxygen_bond_angstrom": 1.379, "share_of_its_oxygens_on_Si": 0.33, "share_of_its_oxygens_on_Hf": 0.5}, "Zr": {"effective_coordination_number": 5.37, "oxygen_bond_angstrom": 2.083, "share_of_its_oxygens_on_Si": 0.46, "share_of_its_oxygens_on_Hf": 0.5}}, "Si_O_Si_bridges": 41, "oxygens_on_one_Si": 14, "O_O_bonds": 0}, "structure_from_the_learned_potentials": {"cell_angstrom": [10.5, 10.5, 29.0], "elements": "O O Si O O O O O O O Si O O O Si Si O O Si Si O O Si Si O O Si O Si Si O Si Si Si Si Si O Si Si O Si O Si O O O O O Si O O O O O O Si O O O O O O O Si O O Si O O O O O O Hf Hf Hf O O O Hf O O O O O Hf O O O Hf Hf Hf O O O Hf O O O O O Hf O O O O O O O Hf O O O O Hf O Hf O O Hf Hf O O O Hf O O O O O Hf O Hf Hf Hf Hf O Hf O O O Hf O Hf Zr O O Zr O O Zr O Zr O B O O O O O O O O Zr B Zr O", "tags": "10100010110100101111011010000011100011111111101011110000100000100001011122112221211122111112122221211212212122121111121221112222222111121112222111111111111111111111111", "positions_angstrom": [[8.829, 9.031, 10.083], [10.096, 2.97, 6.164], [3.859, 0.982, 12.024], [10.276, 7.886, 8.287], [8.275, 9.634, 7.643], [0.673, 5.413, 7.405], [8.328, 4.82, 10.471], [6.567, 9.819, 5.498], [1.164, 6.336, 9.852], [2.802, 0.724, 13.23], [7.968, 6.648, 6.512], [5.466, 6.264, 13.766], [10.433, 0.871, 7.708], [6.603, 4.826, 8.504], [6.175, 6.818, 12.393], [10.237, 1.318, 6.153], [6.159, 3.298, 14.06], [10.149, 2.721, 13.045], [9.246, 1.704, 12.153], [1.546, 5.037, 10.721], [8.426, 7.992, 5.657], [3.338, 2.25, 11.211], [6.395, 2.553, 12.626], [3.906, 7.888, 8.062], [3.005, 7.887, 12.06], [9.047, 0.356, 5.529], [1.273, 0.52, 8.539], [5.052, 3.951, 6.683], [8.095, 9.594, 6.03], [8.754, 8.41, 8.595], [6.301, 3.407, 11.196], [4.15, 8.592, 11.18], [3.083, 2.742, 9.713], [2.573, 0.771, 5.999], [4.541, 2.48, 7.134], [5.128, 10.182, 6.164], [3.932, 10.19, 11.114], [2.757, 1.358, 14.69], [10.185, 9.55, 10.87], [1.691, 5.69, 14.81], [6.726, 4.721, 10.225], [5.56, 8.246, 11.918], [1.923, 6.214, 16.31], [2.776, 4.324, 9.923], [1.912, 2.756, 14.786], [2.347, 10.496, 7.435], [7.778, 1.724, 12.808], [4.578, 6.407, 7.914], [9.422, 3.689, 10.126], [0.331, 4.0, 10.788], [6.004, 5.932, 11.02], [9.012, 2.233, 10.634], [7.896, 7.128, 8.082], [5.435, 1.147, 6.846], [3.135, 2.264, 6.338], [9.962, 4.317, 7.126], [9.84, 0.215, 11.953], [4.354, 2.448, 8.74], [2.32, 7.533, 7.824], [6.473, 6.124, 6.155], [8.878, 5.3, 6.402], [1.109, 0.936, 5.318], [4.139, 8.253, 9.605], [0.96, 6.769, 8.299], [9.624, 3.639, 8.572], [4.681, 8.892, 7.049], [5.628, 5.337, 7.306], [1.821, 1.929, 9.128], [3.78, 10.468, 5.24], [0.205, 8.301, 11.723], [9.901, 0.53, 16.298], [0.829, 10.074, 9.789], [5.923, 5.746, 21.75], [7.178, 2.244, 23.331], [8.588, 4.057, 17.634], [6.196, 2.266, 19.567], [8.646, 5.749, 21.936], [5.924, 2.245, 21.749], [5.886, 0.496, 23.706], [3.668, 7.651, 18.313], [5.884, 7.501, 23.706], [2.286, 9.356, 17.891], [4.795, 2.166, 18.024], [2.148, 2.184, 17.895], [0.631, 3.997, 23.698], [9.762, 7.497, 22.224], [4.779, 9.373, 18.184], [10.164, 7.478, 20.163], [7.262, 4.171, 19.266], [3.454, 0.513, 18.526], [8.837, 0.495, 18.279], [7.18, 9.243, 23.331], [7.328, 0.534, 19.753], [3.398, 2.248, 21.945], [5.926, 9.242, 21.748], [9.76, 3.997, 22.223], [0.632, 0.496, 23.698], [9.672, 5.538, 18.152], [8.648, 9.246, 21.937], [4.791, 3.869, 20.05], [5.136, 9.445, 14.994], [4.51, 7.5, 22.236], [4.329, 1.309, 15.252], [8.327, 7.495, 23.754], [3.072, 3.997, 23.758], [7.232, 7.453, 19.547], [5.884, 3.999, 23.706], [2.071, 4.021, 19.75], [8.325, 3.997, 23.75], [1.923, 9.246, 23.331], [10.073, 3.954, 20.18], [0.63, 7.497, 23.698], [4.76, 7.592, 20.086], [9.992, 3.744, 15.76], [6.153, 5.841, 19.706], [2.029, 0.489, 19.88], [0.855, 2.349, 19.718], [0.674, 5.741, 21.742], [3.454, 6.883, 16.317], [1.924, 5.745, 23.33], [7.179, 5.747, 23.331], [4.66, 5.757, 18.292], [4.769, 0.609, 20.084], [7.422, 2.155, 17.66], [9.761, 0.498, 22.225], [3.396, 9.249, 21.945], [3.072, 0.498, 23.76], [3.396, 5.748, 21.944], [0.671, 2.245, 21.743], [8.327, 0.496, 23.753], [4.512, 0.498, 22.237], [9.989, 0.559, 20.036], [6.959, 8.93, 15.86], [0.858, 9.084, 19.645], [6.304, 9.211, 19.573], [4.512, 3.999, 22.234], [6.17, 7.313, 16.578], [3.536, 3.954, 18.318], [9.751, 6.19, 13.776], [0.673, 9.242, 21.743], [8.644, 2.246, 21.937], [1.925, 2.246, 23.33], [3.07, 7.497, 23.759], [0.596, 5.704, 19.528], [5.285, 5.812, 15.699], [6.543, 0.693, 15.52], [4.39, 4.03, 16.285], [0.779, 9.292, 16.311], [7.014, 4.534, 16.376], [1.952, 5.115, 17.524], [0.605, 2.129, 16.374], [0.891, 7.334, 16.793], [0.304, 4.389, 13.953], [7.461, 9.574, 17.679], [5.296, 0.257, 15.153], [8.374, 7.985, 14.778], [10.126, 9.372, 18.119], [9.976, 2.416, 18.121], [1.958, 0.486, 15.797], [5.303, 1.348, 12.6], [7.757, 6.917, 12.741], [1.618, 5.374, 12.316], [2.076, 7.325, 19.46], [1.357, 7.414, 13.011], [8.632, 7.043, 13.793], [6.007, 2.723, 16.039], [1.114, 8.671, 14.478]]}, "structure_after_r2SCAN": {"cell_angstrom": [10.5, 10.5, 29.0], "elements": "O O Si O O O O O O O Si O O O Si Si O O Si Si O O Si Si O O Si O Si Si O Si Si Si Si Si O Si Si O Si O Si O O O O O Si O O O O O O Si O O O O O O O Si O O Si O O O O O O Hf Hf Hf O O O Hf O O O O O Hf O O O Hf Hf Hf O O O Hf O O O O O Hf O O O O O O O Hf O O O O Hf O Hf O O Hf Hf O O O Hf O O O O O Hf O Hf Hf Hf Hf O Hf O O O Hf O Hf Zr O O Zr O O Zr O Zr O B O O O O O O O O Zr B Zr O", "tags": "10100010110100101111011010000011100011111111101011110000100000100001011122112221211122111112122221211212212122121111121221112222222111121112222111111111111111111111111", "positions_angstrom": [[8.844, 9.04, 10.08], [10.096, 2.97, 6.164], [3.992, 1.06, 11.914], [10.276, 7.886, 8.287], [8.275, 9.634, 7.643], [0.673, 5.413, 7.405], [8.374, 4.841, 10.461], [6.567, 9.819, 5.498], [1.19, 6.389, 9.849], [2.984, 0.746, 13.138], [7.968, 6.648, 6.512], [5.662, 6.436, 13.635], [10.433, 0.871, 7.708], [6.603, 4.826, 8.504], [6.331, 6.944, 12.241], [10.237, 1.318, 6.153], [6.353, 3.446, 13.878], [10.293, 2.686, 13.055], [9.384, 1.698, 12.143], [1.628, 5.097, 10.673], [8.426, 7.992, 5.657], [3.391, 2.352, 11.193], [6.524, 2.615, 12.501], [3.906, 7.888, 8.062], [3.167, 8.05, 12.039], [9.047, 0.356, 5.529], [1.273, 0.52, 8.539], [5.052, 3.951, 6.683], [8.095, 9.594, 6.03], [8.754, 8.41, 8.595], [6.365, 3.409, 11.06], [4.284, 8.713, 11.108], [3.08, 2.756, 9.681], [2.573, 0.771, 5.999], [4.541, 2.48, 7.134], [5.128, 10.182, 6.164], [4.079, 10.31, 10.95], [2.999, 1.537, 14.518], [10.218, 9.532, 10.854], [1.785, 5.903, 14.65], [6.777, 4.753, 10.175], [5.734, 8.374, 11.752], [2.131, 6.436, 16.123], [2.746, 4.336, 9.79], [2.183, 2.95, 14.542], [2.347, 10.496, 7.435], [7.882, 1.758, 12.698], [4.578, 6.407, 7.914], [9.487, 3.73, 10.134], [0.335, 4.159, 10.889], [6.064, 5.977, 10.948], [9.217, 2.238, 10.621], [7.896, 7.128, 8.082], [5.435, 1.147, 6.846], [3.135, 2.264, 6.338], [9.962, 4.317, 7.126], [9.908, 0.183, 11.963], [4.354, 2.448, 8.74], [2.32, 7.533, 7.824], [6.473, 6.124, 6.155], [8.878, 5.3, 6.402], [1.109, 0.936, 5.318], [4.168, 8.272, 9.577], [0.96, 6.769, 8.299], [9.624, 3.639, 8.572], [4.681, 8.892, 7.049], [5.628, 5.337, 7.306], [1.812, 1.923, 9.152], [3.78, 10.468, 5.24], [0.268, 8.278, 11.668], [10.146, 0.766, 16.062], [0.848, 10.061, 9.772], [6.306, 6.014, 21.477], [7.561, 2.512, 23.058], [8.895, 4.302, 17.365], [6.537, 2.525, 19.32], [9.029, 6.016, 21.664], [6.306, 2.513, 21.476], [6.269, 0.763, 23.433], [4.009, 7.918, 18.022], [6.267, 7.769, 23.433], [2.611, 9.593, 17.65], [5.112, 2.433, 17.791], [2.45, 2.44, 17.649], [1.014, 4.265, 23.425], [10.145, 7.765, 21.951], [5.104, 9.655, 17.914], [10.533, 7.731, 19.884], [7.589, 4.424, 19.015], [3.781, 0.772, 18.27], [9.148, 0.744, 18.05], [7.563, 9.511, 23.058], [7.664, 0.786, 19.512], [3.781, 2.515, 21.673], [6.309, 9.51, 21.475], [10.143, 4.264, 21.95], [1.015, 0.764, 23.426], [9.956, 5.783, 17.886], [9.031, 9.514, 21.665], [5.142, 4.138, 19.793], [5.385, 9.652, 14.749], [4.893, 7.767, 21.963], [4.554, 1.497, 15.1], [8.71, 7.763, 23.481], [3.455, 4.265, 23.485], [7.579, 7.709, 19.282], [6.267, 4.267, 23.434], [2.422, 4.264, 19.536], [8.708, 4.265, 23.477], [2.306, 9.513, 23.058], [10.423, 4.219, 19.901], [1.013, 7.764, 23.426], [5.117, 7.851, 19.795], [10.232, 3.956, 15.544], [6.492, 6.106, 19.43], [2.384, 0.741, 19.63], [1.187, 2.607, 19.453], [1.057, 6.009, 21.469], [3.662, 7.087, 16.074], [2.307, 6.012, 23.057], [7.562, 6.015, 23.058], [4.98, 5.992, 18.005], [5.115, 0.873, 19.817], [7.728, 2.395, 17.414], [10.144, 0.765, 21.952], [3.778, 9.517, 21.672], [3.454, 0.765, 23.488], [3.779, 6.016, 21.671], [1.054, 2.512, 21.471], [8.71, 0.763, 23.48], [4.895, 0.765, 21.964], [10.339, 0.844, 19.781], [7.213, 9.138, 15.633], [1.228, 9.323, 19.39], [6.641, 9.461, 19.297], [4.895, 4.267, 21.961], [6.35, 7.606, 16.417], [3.845, 4.203, 18.1], [9.899, 6.256, 13.547], [1.056, 9.51, 21.47], [9.027, 2.514, 21.664], [2.308, 2.514, 23.057], [3.453, 7.765, 23.486], [0.928, 5.962, 19.231], [5.53, 6.018, 15.565], [6.773, 0.898, 15.348], [4.625, 4.242, 16.058], [1.032, 9.524, 16.123], [7.248, 4.766, 16.158], [2.199, 5.332, 17.324], [0.859, 2.351, 16.143], [1.151, 7.577, 16.665], [0.49, 4.495, 13.702], [7.793, 9.805, 17.427], [5.535, 0.457, 14.952], [8.563, 8.086, 14.544], [10.441, 9.635, 17.917], [10.272, 2.664, 17.878], [2.19, 0.711, 15.641], [5.425, 1.424, 12.507], [7.924, 7.026, 12.513], [1.89, 5.438, 12.23], [2.452, 7.567, 19.198], [1.523, 7.506, 12.946], [8.802, 7.141, 13.561], [6.257, 2.926, 15.86], [1.274, 8.854, 14.311]]}, "run_times": ["melt and quench of 2 cells with the learned potential PET-MAD, 64 runs (167 atoms): 2,121 to 6,222 s each on 4 vCPUs (AMD EPYC, Intel Xeon).", "r²SCAN relaxation, 128 runs (167 atoms): 126 to 1,137 s each on 16 vCPUs (AMD EPYC, Intel Xeon).", "HSE06 single point, 4 runs (167 atoms): 639 to 1,405 s each on 16 vCPUs (AMD EPYC, Intel Xeon)."]}